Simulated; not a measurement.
{"formula": "Pb2ThCl8", "space_group": "Cm", "property": "band gap", "method": {"name": "HSE06, without phonons or spin–orbit coupling, but for the values that name the coupling", "program": "dft", "known_error": "In our tests on ten halides of Tl or Pb, HSE06 without spin–orbit coupling missed the measured gap by 0.3 eV on average, either way."}, "notes": ["HSE06's band edges were sought on its k-mesh, at points where the ground state's bands lie at or near their edges, and where its own levels pointed to a narrower gap. So a place that symmetry doesn't fix is usually taken from those bands, and is only rough.", "The change that spin–orbit coupling makes to the gap is from HSE06 made self-consistent with it.", "In our tests on five halides of Tl or Pb, HSE06's gap with the coupling was 0.4 to 1.0 eV narrower than the measured one.", "Coordinates of k are in the reciprocal axes of the conventional cell."], "structure": {"cell": {"a": 8.482, "b": 12.889, "c": 6.088, "beta": 117.36}, "sites": [["Pb", "4b", 0, 0.1856, 0], ["Th", "2a", 0.4975, 0, 0.7489], ["Cl", "2a", 0.1629, 0, 0.3263], ["Cl", "2a", 0.8174, 0, 0.7046], ["Cl", "4b", 0.2286, 0.3725, 0.1486], ["Cl", "4b", 0.2885, 0.1259, 0.8912], ["Cl", "4b", 0.4925, 0.1886, 0.5365]], "relaxed_in": "r²SCAN+rVV10", "starting_structure": "a calculated one from the Alexandria database"}, "values": {"band_gap_eV": 4.3, "gap_type": "indirect", "valence_top_at": "near k = (0.65, 0, −0.05)", "conduction_bottom_at": "near k = (0.37, 0.01, 0.11)", "least_direct_gap_eV": 4.33, "least_direct_gap_at": "near k = (0.44, 0.01, 0.07)", "band_gap_with_spin_orbit_eV": 3.78, "least_direct_gap_with_spin_orbit_eV": 3.83}, "ground_state": {"method": "r²SCAN+rVV10", "program": "dft", "energy_above_hull_meV_per_atom": 40, "band_gap_eV": 3.6, "band_gap_with_spin_orbit_eV": 3.1, "magnetic_order": "none"}, "notes_on_the_results": {"notes": ["At their nearest, the two edges' k-points lie 0.22 Å⁻¹ apart."]}, "run_times": {"this_property": ["HSE06 single point with band energies, 2 runs (11 atoms): 19 s (16 k-points, bands at 5 k-points) and 39 s (3×3×3 k-mesh, bands at 8 k-points) on 16 vCPUs (Intel Xeon).", "HSE06+SOC single point with band energies (11 atoms, 16 k-points, bands at 5 k-points): 3.1 min on 16 vCPUs (Intel Xeon).", "Together these used 65 vCPU-minutes."]}}